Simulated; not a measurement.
{"film": "amorphous In–Ga–Zn oxide (In:Ga:Zn = 2:1:2)", "defect": "an oxygen vacancy", "series": "Oxygen vacancies in amorphous In–Ga–Zn oxide (In:Ga:Zn = 2:1:2), from site to site", "method": "Plane-wave PAW DFT in our DFT code, at the one k-point (¼, ¼, ¼) and at the film's own fixed lattice. r²SCAN found the structures, with the middle of a smooth cutoff at 330 eV in the searches and then at 540 eV. HSE06, DD-PBE0 and HISS are single points at those structures, at 510 eV. DD-PBE0 has 1/ε∞ = 0.265 of exact exchange, by the film's calculated ε∞, and HISS is a double range-separated hybrid. An even number of electrons was relaxed without spin, and then tested for a lower magnetic state in r²SCAN, but in the hybrids only at saddles with a narrow gap. \"HSE06, relaxed\" is no single point, but has each structure converged again in HSE06. At each charge DFT relaxed starting structures about the site, and for a full shell that stayed there a learned potential proposed more. The lowest form at the site was taken, which needn't be the lowest in the cell. Where hops were searched, it then settled, step by step, into any lower minimum that it reaches with its electrons kept, either over less than 0.2 eV or, if that minimum is no hop away, by a way no higher than its lowest hop. Values are for the settled form unless they say otherwise. A vacancy lies at that O site of the perfect film which is left over when all O are matched to those by the least movement, so it can move while trapped electrons stay on some of the same metals. An ionised one often settles at another site, and its main level then includes that move. Annealing, which wasn't done, would let an ionised one find lower sites and the glass close up further about it, and so raise its levels. A formation energy has the Fermi level at the conduction edge, counts O from ½O₂ and H from ½H₂ at rest, and has Kumagai and Oba's correction for a charge's images. A level (q/q′) is the Fermi level at which those charges tie. Levels are counted from the same method's conduction edge in the perfect cell, with its atoms at rest, so a negative one is in the gap and a positive one in the band. That edge is at Γ, from a 2×2×2 mesh. Electrons that spread over more than a quarter of the atoms are the band's, and give no value. Atoms' shares and charges, lengths and harmonic wavenumbers are r²SCAN's. A free energy adds the ideal gas and three modes for each atom that comes or goes, and no other change in the film's vibrations or edges. To see whether the glass itself had relaxed, each full shell's form was undone, with any missing O put back in the best of up to 25 holes. A form one hop away wasn't, and may include such a gain. It's the end of one of the lowest few hops, and others may end lower. In, Ga and Zn count as bonded to O within 2.65, 2.35 and 2.5 Å, and to H within 2.45, 2.2 and 2.25. A bond to O is broken or made if it passes that by 0.15 Å on both sides. Coordinates are in Å from the O, the vacant site, the H or the middle of two H.", "film's_making": "The film is modelled by 7 cubic, periodic and stoichiometric cells of 161 atoms, with no surface and no hydrogen of their own. A learned potential cooled each from a melt, at 10 K/ps from 1,900 to 700 K, at no pressure. 1 more of this film's cells was dropped for beginning to crystallise. r²SCAN relaxed the cells to zero pressure, though a cube keeps a shear stress of about 1 GPa, and aged them: it put a vacancy (neutral, and +2) or a proton at each O, or a hydride beside each metal atom, relaxed, undid that and relaxed again, and kept any form that was over 0.04 eV lower with no O–O or metal–metal bond. A wider search can still find lower ones. A sputtered or ALD film isn't made so, and its structure may differ.", "known_errors": "At 34 sites r²SCAN's search was repeated with twice the effort and another seed. Of their 60 forms, 49 kept their energy within 0.05 eV. Seven came out lower, by up to 0.4 eV (about 30% of r²SCAN's gap), and four higher, by up to 0.75. Forms in five compositions were relaxed again in cells eight times as large, in r²SCAN at the lower cutoff and with no new search. Some bare vacancies then gave their electrons to the band, and fell by 0.4 to 1.5 eV (30% of r²SCAN's gap or more), so the small cell can hold forms that a film wouldn't. They were all three neutral ones whose filled level lay within 0.3 eV of the conduction edge, three of 13 from there to 0.7, and seven of nine at +1 within 0.6, but none of 13 deeper forms. With electrons kept at the defect, 39 levels moved by 0.05 eV (root mean square; 4% of that gap), and 81 formation energies by 0.06, but 20 others, in which more than five atoms move over 0.5 Å, by 0.18 (15%). At the same structures, 16 r²SCAN levels differed in VASP by 0.04 eV, and 40 formation energies by 0.07 (root mean squares; 3 and 5% of the gap). From each method's conduction edge, 29 levels lay on average 0.57 eV higher in r²SCAN than in the RPA with G₀W₀'s edge, and 0.40 higher in HSE06 (19 and 14% of G₀W₀'s gap). DD-PBE0's and HISS's differed from the RPA's by 2 and 5% of it (root mean squares), though their gaps are 17% wider. Where the ionised vacancy barely stays at its site, how far it settles depends on the search. ", "lab_check": "We found no measured thermodynamic level or formation energy of this defect in an amorphous film, so those and their trends with composition are unchecked. In crystalline ZnO, each method makes the vacancy deep, with no stable +1 charge, as is observed. Its filled level's depth there was 32% (1.0 eV) less than its absorption peak's energy in HSE06, which misses our bar of 0.8 eV, and 9 to 11% less in DD-PBE0 and HISS. With no bar set, 53 neutral vacancies' filled levels in amorphous InGaZnO₄ were compared with the mean optical depths of states in two sorts of transistor, which were put down to vacancies only by comparison with DFT. On average HSE06's were 17 and 31% too shallow, DD-PBE0's 36 and 13% too deep, and HISS's within 15%. HSE06's gap of amorphous InGaZnO₄ is 21% under measured ones, and DD-PBE0's and HISS's are 8 to 9% over.", "cell": {"atoms": "In28 Ga14 Zn28 O91", "side_Å": 12.76, "film's_density_g/cm³": 6.03}, "site": "cell 5, site 114 (Ga2Zn), an O that was chosen at random, apart from its cell's others", "that_O_in_the_perfect_film": {"its_metals_(and_how_many_O_each_has)": "Ga at 1.82 Å (4 O), Ga at 1.87 Å (4 O), Zn at 2.01 Å (5 O)", "Bader_charge_e": -1.3, "electron's_potential_energy_over_the_mean_at_O_eV": -0.33, "atoms_within_3.5_Å_xyz": "O 0.00 0.00 0.00; Ga -0.32 1.26 1.26; Ga 1.66 0.14 -0.87; Zn -1.49 -1.11 -0.77; O 1.56 -1.65 -1.50; O 0.85 0.75 2.61; Zn 0.92 -2.76 0.09; O -1.07 -0.30 -2.73; O 2.93 0.90 0.27; O 2.09 -1.78 1.39; O -0.34 3.00 0.64; O -2.63 1.50 -0.85; O -1.98 1.32 2.14; O -2.65 -1.72 0.88; In 0.62 -1.41 2.93; O -0.87 -3.13 -0.66; O 2.04 0.83 -2.52"}, "cell's_gap_eV": {"r²SCAN": 1.16, "HSE06": 2.26, "DD-PBE0": 3.1, "HISS": 3.17, "HSE06, relaxed": 2.3}, "calculated_static_permittivity_in_the_correction": 13.2, "charges": [{"charge": "+2", "starting_structures": "29, of which 7 went to another place or bonding", "has_settled_at_another_O_site": {"its_metals_(and_how_many_O_each_has)": "Ga at 1.82 Å (4 O), Zn at 2.01 Å (5 O), In at 2.16 Å (5 O), In at 2.53 Å (6 O)", "Bader_charge_e": -1.32, "electron's_potential_energy_over_the_mean_at_O_eV": 0.33}, "from_the_chosen_site_Å": 3.08, "film's_change": {"furthest_move": "O by 3.00 Å", "move_over_0.5_Å": "3 O, 2 In, 1 Zn and 1 Ga", "bonds_broken": "4 In–O, 2 Ga–O and 2 Zn–O", "bonds_made": "1 In–O, 4 Ga–O and 2 Zn–O"}, "atoms_within_3.5_Å_xyz": "Zn -1.15 -1.00 -1.27; O -1.84 -1.05 0.57; O 0.03 0.07 -2.28; Ga 1.92 1.75 -0.04; In -1.74 0.48 1.93; In 1.82 -1.85 -0.59; O 2.62 0.18 -0.65; O 1.43 1.60 1.73; Ga -0.31 1.87 -2.09; O -0.08 -2.72 -1.02; O 1.79 -1.78 1.47; O -2.04 1.70 -1.39; O 0.76 2.80 -0.92; O -1.35 2.48 1.31; O -0.32 -0.33 3.23; In 1.81 -0.19 2.78", "formation_energy_eV": {"r²SCAN": 2.22, "HSE06": 2.28, "DD-PBE0": 3.02, "HISS": 3.16, "HSE06, relaxed": 2.31}, "of_which_the_images'_correction_in_r²SCAN_eV": 0.39, "formation_energy_at_the_chosen_site,_before_it_settles_eV": {"r²SCAN": 4.38, "HSE06": 4.71, "DD-PBE0": 5.47, "HISS": 5.94, "HSE06, relaxed": 4.73}}, {"charge": "+1", "starting_structures": "7", "trapped_electrons": {"of_the_highest_filled_level": "Ga with 3 O has 33% (and gains 0.54 e), Zn with 4 O has 9% (and gains 0.13 e)", "closest_of_those_metals": "Ga–Zn at 3.14 Å, against 3.34 in the perfect film"}, "film's_change": {"furthest_move": "Ga by 1.87 Å", "move_over_0.5_Å": "1 Ga, 3 O and 1 In", "bonds_broken": "1 In–O and 1 Ga–O", "bonds_made": "1 In–O and 4 Ga–O"}, "trapped_electrons'_Kohn–Sham_level_eV": {"r²SCAN": -0.81, "HSE06": -1.43, "DD-PBE0": -2.21, "HISS": -2.07, "HSE06, relaxed": -1.41}, "formation_energy_eV": {"r²SCAN": 3.93, "HSE06": 4.15, "DD-PBE0": 4.57, "HISS": 5.1, "HSE06, relaxed": 4.18}, "of_which_the_images'_correction_in_r²SCAN_eV": 0.15}, {"charge": "0", "starting_structures": "31", "trapped_electrons": {"of_the_highest_filled_level": "Ga with 3 O has 26% (and gains 0.85 e), Zn with 4 O has 14% (and gains 0.30 e)", "closest_of_those_metals": "Ga–Zn at 2.61 Å, against 3.34 in the perfect film"}, "film's_change": {"furthest_move": "Ga by 1.84 Å", "move_over_0.5_Å": "2 Ga and 3 O", "bonds_broken": "1 In–O and 1 Ga–O", "bonds_made": "1 In–O and 4 Ga–O"}, "atoms_within_3.5_Å_xyz": "Ga -0.49 0.72 1.02; Zn -1.48 -1.06 -0.61; O 0.09 2.47 0.33; Ga 1.57 2.00 -0.86; O 0.71 0.56 2.54; Zn 0.87 -2.71 -0.04; O -0.96 -0.31 -2.68; O 1.36 -1.90 -1.76; O 1.98 -1.78 1.29; O 2.79 1.27 0.52; O -2.64 1.55 -0.88; O -2.00 1.30 2.13; O -0.96 -3.12 -0.63; O 2.32 1.00 -2.22; Ga 3.12 -0.37 1.21; In 0.52 -1.51 2.96; In 1.11 -0.41 -3.19; O -2.77 -1.79 0.96", "trapped_electrons'_Kohn–Sham_level_eV": {"r²SCAN": -0.59, "HSE06": -1.18, "DD-PBE0": -1.95, "HISS": -1.71, "HSE06, relaxed": -1.27}, "formation_energy_eV": {"r²SCAN": 3.68, "HSE06": 3.64, "DD-PBE0": 3.7, "HISS": 4.25, "HSE06, relaxed": 3.64}, "a_lower_form_one_hop_away": {"hop": "the vacancy moves", "barrier_in_r²SCAN_eV": 2.38, "formation_energy_eV": {"r²SCAN": 3.54, "HSE06": 3.36, "DD-PBE0": 3.39, "HISS": 3.71, "HSE06, relaxed": 3.36}}}], "level_(+2/0)_from_the_conduction_edge_eV": {"r²SCAN": 0.73, "HSE06": 0.68, "DD-PBE0": 0.34, "HISS": 0.55, "HSE06, relaxed": 0.66}, "that_level_with_the_lower_forms_one_hop_away_eV": {"r²SCAN": 0.66, "HSE06": 0.54, "DD-PBE0": 0.19, "HISS": 0.28, "HSE06, relaxed": 0.52}, "stable_charge_at_the_conduction_edge,_before_any_hop": {"r²SCAN": "+2", "HSE06": "+2", "DD-PBE0": "+2", "HISS": "+2", "HSE06, relaxed": "+2"}, "those_methods_agree_on_it": true, "levels_with_every_charge_at_the_chosen_site_eV": {"(+2/0)": {"r²SCAN": -0.35, "HSE06": -0.53, "DD-PBE0": -0.89, "HISS": -0.84, "HSE06, relaxed": -0.55}, "(+2/+1)": {"r²SCAN": -0.46, "HSE06": -0.56, "DD-PBE0": -0.91, "HISS": -0.84, "HSE06, relaxed": -0.55}, "(+1/0)": {"r²SCAN": -0.25, "HSE06": -0.51, "DD-PBE0": -0.87, "HISS": -0.85, "HSE06, relaxed": -0.54}}, "correlation_energy_U_there,_the_second_electron's_level_less_the_first's_eV": {"r²SCAN": 0.21, "HSE06": 0.05, "DD-PBE0": 0.03, "HISS": -0.01, "HSE06, relaxed": 0.02}, "notes": ["At charge +2, it settled further once its search was pooled with another in this cell.", "At charge +2, the film doesn't go back once the defect is undone, but in r²SCAN stays 0.07 eV over where it began.", "At charge 0, the film doesn't go back once the defect is undone, but in r²SCAN stays 0.19 eV over where it began."], "note_on_the_runs": "A run of rough relaxations has up to four, with the time of all and the steps of the longest.", "run_times": ["rough r²SCAN relaxations of a search, in our DFT code, 42 runs (160 to 161 atoms): 69 to 828 s each on 8 vCPUs (AMD EPYC, Intel Xeon).", "relaxations with a learned potential, and not DFT, 2 runs (160 atoms): 4 s each on one shared H100.", "rough r²SCAN relaxations of a search, in our DFT code, 12 runs (160 to 161 atoms): 161 to 1,824 s each on 4 vCPUs (AMD EPYC, AMD EPYC 9755, Intel Xeon).", "r²SCAN relaxation and single point, in our DFT code, 7 runs (160 to 161 atoms): 172 to 659 s each on 8 vCPUs (AMD EPYC, AMD EPYC 9755).", "single points in HSE06, DD-PBE0, HISS, with the search for lower states, in our DFT code (160 atoms): 60 s on one H100.", "HSE06 relaxation and single point, in our DFT code (160 atoms): 25 s on one H100.", "single points in HSE06, DD-PBE0, HISS, with the search for lower states, in our DFT code, 4 runs (160 to 161 atoms): 35 to 105 s each on one H200.", "HSE06 relaxation and single point, in our DFT code, 4 runs (160 to 161 atoms): 20 to 41 s each on one H200.", "the molecule O₂ in each method, in our DFT code (2 atoms): 48 s on one H200.", "r²SCAN force constants by finite differences, in our DFT code (161 atoms): 240 s on 8 vCPUs (AMD EPYC).", "single points in r²SCAN, HSE06, DD-PBE0, HISS, with the search for lower states, in our DFT code (161 atoms): 113 s on one H200.", "single points in HSE06, with the search for lower states, in our DFT code (161 atoms): 37 s on one H200."]}